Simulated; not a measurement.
{"formula": "GeSe2", "space_group": "P2_1/c", "property": "point defect", "of": {"defect": "Ga on Ge's site", "site": ["Ge", "4e", 0.326, 0.6903, 0.2269]}, "method": {"name": "r²SCAN+rVV10 supercell at one k-point, searched from several starting structures in PBEsol, corrected for its size, and set against HSE06's band edges, with the energies of the states that are stable or nearly so from a larger supercell of 192 atoms", "program": "VASP 6.6.1, with our DFT code for the band edges and the permittivity, and pydefect 0.10.1 for the correction", "known_error": "Twenty-four acceptors' levels were 0.26 eV from measured ones on average, and mostly too deep, and localised holes were up to 0.8 eV too deep; formation energies were 0.5 eV off for Schottky and Frenkel pairs, nearly all in halides, and a like calculation of neutral oxygen vacancies was 0.8 eV off; those tests had no larger supercell, with which 21 acceptors' error fell from 0.22 to 0.16 eV."}, "notes": ["The remaining notes are on the crystal's structure and ground state.", "A real form can lie above another if it is made at high pressure or temperature. DFT can also misrank two forms, as r²SCAN puts rutile above anatase, and hcp Co above bcc.", "The gap in r²SCAN+rVV10 is typically 20 to 30% too narrow, by our tests."], "caution": "Some of these results are doubtful; see the notes after them.", "structure": {"cell": {"a": 7.035, "b": 16.937, "c": 11.844, "beta": 90.84}, "sites": [["Ge", "4e", 0.1708, 0.1492, 0.2772], ["Ge", "4e", 0.1592, 0.5005, 0.2994], ["Ge", "4e", 0.342, 0.1537, 0.7216], ["Ge", "4e", 0.326, 0.6903, 0.2269], ["Se", "4e", 0.0824, 0.6605, 0.0948], ["Se", "4e", 0.1585, 0.2449, 0.1334], ["Se", "4e", 0.174, 0.0223, 0.1927], ["Se", "4e", 0.2296, 0.116, 0.9019], ["Se", "4e", 0.2774, 0.0358, 0.6195], ["Se", "4e", 0.326, 0.6775, 0.791], ["Se", "4e", 0.3278, 0.6071, 0.3863], ["Se", "4e", 0.4259, 0.1705, 0.4034]], "relaxed_in": "r²SCAN+rVV10", "starting_structure": "a calculated one from the Materials Project"}, "values": {"host_band_gap_eV": 2.44, "stable_charges": [1, 0, -1], "transition_levels": [{"charges": "+1/0", "above_valence_band_eV": null, "below_conduction_band_eV": null}, {"charges": "0/-1", "above_valence_band_eV": 0.61, "below_conduction_band_eV": 1.82, "kind": "hole localised at the defect"}], "formation_energy_with_fermi_level_at_valence_band_top_eV": {"+1": 0.7, "0": 0.87, "-1": 1.49}, "formation_energy_with_fermi_level_in_mid_gap_eV": 0.27, "growth_for_these_energies": {"favours_the_defect": "most", "chemical_potentials_from_elements_at_0_K_eV": {"Ga": -1.7, "Ge": -0.83}, "in_equilibrium_with": ["solid Ge₄Se₉ from the Materials Project", "solid Ga₂Se₃ from the Materials Project"]}, "unpaired_electrons": {"+1": 0, "0": 1, "-1": 0}}, "ground_state": {"method": "r²SCAN+rVV10", "program": "our DFT code", "energy_above_hull_meV_per_atom": 9, "magnetic_order": "none"}, "notes_on_the_results": {"notes": ["Charges from +1 to −1 were calculated, in a supercell of 96 atoms whose images lie 13.7 Å apart. There, at one mean-value k-point, away from Γ, VASP relaxed 53 defect structures with PBEsol, and then, with r²SCAN+rVV10, the best at each charge that the defect held. A relaxation stops, often at its first step in the second functional, once it is predicted to gain under 4 meV more in the first or 8 meV in the second, and that gain is counted. One that runs out of steps may have up to 50 meV left. The size correction (after Kumagai and Oba) uses a static permittivity of 5.4 to 9.5 by axis. Each of three sites of Ge had its own search through the charges. The numbers here are for the site Ge4, on which the defect costs least in r²SCAN+rVV10, to within 0.05 eV, at a charge of 0. Of the four sites that Ge has, only three were calculated.", "Aligned by the mean electrostatic potential, HSE06's valence-band top lies 0.29 eV below r²SCAN+rVV10's, and its conduction-band bottom 0.29 eV above r²SCAN+rVV10's, whose gap is 1.86 eV with the supercell's settings. Unless it is said below, a deep level stays put while those edges move, so its depth changes by that edge's shift.", "With r²SCAN+rVV10, VASP also relaxed the states that are stable or nearly so in a larger supercell, of 192 atoms whose images lie 18.3 Å apart, and corrected them likewise. That changed their energies by −0.06 eV at +1, −0.06 eV at 0, +0.01 eV at 0 with the hole trapped, −0.02 eV at 0 with the hole trapped in another way and −0.03 eV at −1. The results include those changes, while the structures, the relaxation that follows a capture and any other state's energy are the first cell's. Counting from the valence-band top, the first cell alone gave (+1/0) unsettled at 0.12 eV; (0/−1) at 0.62 eV.", "The level (+1/0) isn't settled, since if the localised hole comes out too deep, it comes out too near the valence band. The crossing (+1/−1) doesn't depend on that, and lies 0.39 eV above the valence-band top. At the level (0/−1) the hole is localised on a single Se (one with 1 Ga and 1 Ge neighbours). Its energy is taken from the orbital that it empties, in the distorted cell with that orbital filled, since r²SCAN would spread it out, and moves with the valence-band top from r²SCAN to HSE06.", "At a charge of −1, it has 4 Se at 2.40 Å, where Ge had 4 Se at 2.36 Å. At a charge of +1, it has 4 Se at 2.32 to 2.59 Å, where Ge had 4 Se at 2.36 Å (of which 1 Se is now 3.11 Å away), and lies 1.4 Å off the site, and one Se atom has moved 1.0 Å towards the defect's site. At a charge of 0 the defect has the localised hole. 47% of its orbital is on one Se, with 20% in all on two more Se nearby. The first Se's bond to Ge, of 2.34 Å, lengthens by 0.05 Å, and its bond to Ga, of 2.39 Å, lengthens by 0.05 Å.", "The following capture's numbers are only for information, and aren't settled, since the carrier is loosely trapped, and in GaN such a one's emission came out 0.8 eV too low. At a charge of 0 the defect can capture an electron from the conduction-band bottom, which frees 1.82 eV. The atoms then move, by 2.6 amu^½ Å in mass-weighted distance, and give 0.17 eV to phonons, so the emission peaks at 1.65 eV. Of that relaxation, 0.05 eV is the correction for the cell's size, mostly for the ions' polarisation beyond it. The motion and its forces are only those within the cell. By the forces that set off that motion, the phonons' mean energy is 28 meV, and so the Huang–Rhys factor is 6.2. That makes the band 0.16 eV wide at half its height in the cold, and 0.23 eV at 300 K. The two states' parabolas cross 3.9 eV up, which is the classical barrier to capture without light. Any error in HSE06's gap passes into these energies.", "The levels on the other sites are only for information, and are from r²SCAN+rVV10's energies in the first supercell, counted from HSE06's valence-band top. On Ge1 it costs 0.03 eV more in mid-gap, and has (+1/0) unsettled at 0.40 eV; (0/−1) at 0.66 eV. On Ge2 it costs 0.10 eV more in mid-gap, and has (0/−1) at 0.73 eV.", "These numbers aren't settled, and are only for information. Counted from the valence-band top, the runs put the level (+1/0) at 0.17 eV.", "With the Fermi level less than 0.95 eV below the conduction-band bottom its energy is below zero, so it would form until it had pushed the Fermi level back.", "In GaN, two holes that spread as far over their neighbours as this one still came out about 0.2 eV too deep in the larger supercell. The charge 0 is stable by only 0.22 eV, which is within this method's error, so it may not be stable at all. This Ga has no valence electron left to give once the defect's charge is −1, so at +1 the further holes are on the host's atoms, some of which may have formed a new bond. Only the nearest neighbours are listed, so longer bonds may be left out. An element's sites are numbered in the order in which the structure lists them. HSE06 often makes so wide a gap too narrow, by a few tenths of an eV or, in the widest, by over 2 eV, so levels may lie further from one edge or both than is given, and one just inside the true gap may be missed. The edges' error also passes into the formation energies of charged states, and of those with a shallow or localised carrier.", "The remaining notes are on the crystal's structure and ground state.", "The crystal lies 9 meV per atom above another structure of this formula, one from the Materials Project in space group I-42d, whose strongest bonds, judged by their lengths, form a three-dimensional network."]}, "run_times": {"this_property": ["Our DFT code, r²SCAN single point (48 atoms, 8 k-points): 43 s on 4 vCPUs (AMD EPYC 9R45).", "Our DFT code, r²SCAN single point (48 atoms, 36 k-points): 36 s on 16 vCPUs (AMD EPYC).", "Our DFT code, r²SCAN single point with band energies, 4 runs (48 atoms): from 37 s (8 k-points, bands at 10 k-points) to 62 s (8 k-points, bands at 27 k-points) on 16 vCPUs (Intel Xeon), summing to 3.1 min.", "Our DFT code, HSE06 single point with band energies (48 atoms, 4 k-points, bands at 2 k-points): 50 min on 32 vCPUs (AMD EPYC).", "Our DFT code, r²SCAN DFPT Γ-point phonons, permittivity and Born charges with their ground state (48 atoms, 12 k-points, 30-point k-mesh for the density and further k-points of its own for the field's response): 30 min on 16 vCPUs (Intel Xeon).", "pydefect, finite-size charge corrections, 77 runs: 2 to 9 s each on 4 vCPUs, summing to 3.7 min.", "Its runs, timed or not, include those on the perfect crystal, and any on an element, but not those behind its hull of competing phases."]}}